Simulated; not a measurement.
{"formula": "Li6Sr3Ta2O11", "space_group": "Pmma", "property": "orbital make-up of the electronic states", "method": {"name": "r²SCAN, with Löwdin's projections of the states", "program": "our DFT code", "known_error": "In our tests on 61 crystals, our DFT code and VASP agreed within 0.05 eV on a centre and 1 point on a share nine times in ten, but another choice of orbitals often changes a share by 10 to 60% of itself, and typically moves a centre by 0.1 eV, or by 0.3 for an early metal's d and 0.7 for a metal's p."}, "notes": ["Our DFT code projects the states on free atoms' orbitals, made orthogonal by Löwdin's method, and our own script averages over energy, so counts and shares are approximate.", "A shell's centre is the mean energy of the middle 80% of its filled states, over all its element's atoms, and its marks are the means around their 10% and 90% points. Its count includes its share of the bonds, so a formally empty shell has one too.", "What a shell has below the lowest energy that is counted, as in the 2s bands of N, O and F, is left out, so its count can be short.", "Energies are from the valence-band top, and states are counted down to −12 eV. A shell may have gaps between its marks, so its centre is a mean and needn't be a level. Weight in a distant band can pull a mark far out, and the centre too.", "The shares of the highest filled and the lowest empty state are means over any states that are degenerate with them. Those within 0.3 eV can differ, since a flatter band nearby can outweigh that state.", "The rest of the states lies in shells that aren't named, such as most elements' outer s, or in no orbital, as between the atoms. Most metals' empty p shells aren't projected on, so their neighbours' counts and shares take in part of that weight.", "The empty d shell of Sr is projected on for the shares, and not for the counts.", "The d shell of Sr is wide enough to take in part of the neighbours' states, so its weight in the filled states can be too high.", "These states are calculated without spin–orbit coupling, which would split Ta 5d.", "The remaining notes are on the crystal's structure and ground state.", "In a wide-gap oxide of Ti, V, Nb, Ta, Mo or W, the gap in r²SCAN is typically 0 to 15% below the measured edge of absorption, by our tests."], "structure": {"cell": {"a": 10.566, "b": 8.329, "c": 5.816}, "sites": [["Li", "4g", 0, 0.3561, 0], ["Li", "4k", 0.25, 0.1457, 0.15], ["Li", "4k", 0.25, 0.315, 0.7813], ["Sr", "2e", 0.25, 0, 0.6166], ["Sr", "4h", 0, 0.2633, 0.5], ["Ta", "2a", 0, 0, 0], ["Ta", "2f", 0.25, 0.5, 0.2616], ["O", "2f", 0.25, 0.5, 0.9414], ["O", "4i", 0.1071, 0, 0.2813], ["O", "4j", 0.061, 0.5, 0.2511], ["O", "4k", 0.25, 0.3014, 0.4297], ["O", "8l", 0.1105, 0.1739, 0.8684]], "relaxed_in": "r²SCAN", "starting_structure": "a measured one from the Crystallography Open Database"}, "values": {"filled_shells": {"Ta 5d": {"electrons_per_atom": 2.4, "centre_eV": -3.41, "lower_mark_eV": -3.9, "upper_mark_eV": -2.7}, "O 2p": {"electrons_per_atom": 5.2, "centre_eV": -1.96, "lower_mark_eV": -3.6, "upper_mark_eV": -0.6}}, "shares_within_0.3_eV_of_the_valence_band_top_percent": {"O 2p": 96, "Sr 4d": 2, "the rest": 2}, "shares_within_0.3_eV_of_the_conduction_band_bottom_percent": {"Ta 5d": 62, "O 2p": 19, "Sr 4d": 9, "the rest": 9}, "shares_of_the_highest_filled_state_percent": {"O 2p": 98, "Sr 4d": 1, "the rest": 1}, "shares_of_the_lowest_empty_state_percent": {"Ta 5d": 57, "O 2p": 17, "Sr 4d": 11, "the rest": 15}}, "ground_state": {"method": "r²SCAN", "program": "our DFT code", "energy_above_hull_meV_per_atom": 0, "magnetic_order": "none"}, "run_times": {"this_property": ["Our DFT code, r²SCAN single point with density of states, 2 runs (44 atoms, 45 k-points, 420-point k-mesh for the density of states): 70 to 76 s each on 16 vCPUs (AMD EPYC).", "Of these, the runs added for the analysis of the shells (methods run: r²SCAN) used 20 vCPU-minutes.", "Of these, the runs added for the analysis of the band edges (methods run: r²SCAN) used 19 vCPU-minutes.", "A calculation may also rest on runs that weren't added for it."]}}